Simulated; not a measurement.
{"formula": "Ba3SrPt3", "space_group": "R-3", "property": "electric field gradients and quadrupole couplings", "method": {"name": "r²SCAN", "program": "dft", "known_error": "These runs use the DFT code's usual PAW data, as the ground state did."}, "notes": ["The gradients are for atoms at rest. Vzz is the tensor's principal value of largest size. A coupling is the size of eQVzz/h, for the isotope's tabulated quadrupole moment Q (Stone, IAEA, INDC(NDS)-0833, 2021).", "Spin–orbit coupling is left out, which can move the gradients at and beside Pt. In our tests it moved some heavy elements' by next to nothing, and Bi's in Bi₂Se₃ by over half.", "We haven't compared a gradient at Pt with measurement, so the known error doesn't cover it.", "The gradients are those of the magnetic state, whose order, uneven filling of the orbitals or slight distortion can give a site a gradient or an asymmetry that the structure's symmetry forbids. Where it makes a site's atoms differ, the largest is given. An NQR line leaves out the hyperfine field of that order, which would split it."], "caution": "Some of these results are doubtful; see the notes after them.", "structure": {"cell": {"a": 9.497, "c": 18.313}, "sites": [["Ba", "18f", 0.0204, 0.2823, 0.0988], ["Sr", "6c", 0, 0, 0.3274], ["Pt", "18f", 0.0052, 0.3938, 0.939]], "relaxed_in": "r²SCAN", "starting_structure": "a calculated one from the Alexandria database"}, "values": {"sites": {"Ba": {"Vzz_1e21_V_per_m2": 5.1, "asymmetry": 0.94, "isotope": "137Ba", "quadrupole_coupling_size_MHz": 29.1, "highest_NQR_line_MHz": 16.6}, "Sr": {"Vzz_1e21_V_per_m2": 6.36, "asymmetry": 0.0, "isotope": "87Sr", "quadrupole_coupling_size_MHz": 46.9, "highest_NQR_line_MHz": 7.81}, "Pt": {"Vzz_1e21_V_per_m2": -13.9, "asymmetry": 0.62, "Vzz_axis": "towards a neighbouring Pt"}}}, "ground_state": {"method": "r²SCAN", "program": "dft", "energy_above_hull_meV_per_atom": 43, "magnetic_order": "ferromagnetic", "kind_of_order_is_decided_in_this_method": false}, "notes_on_the_results": {"notes": ["By Löwdin's projections in the DFT code, Pt's d orbitals hold 9.24 electrons, and dxy + dx²−y² − (dxz + dyz)/2 − dz² is +0.02, with z along the axis of Vzz. These counts move charge from anions to cations, so they compare only between sites with like neighbours, and to about 0.03 electron. A positive imbalance makes Vzz more positive, but uneven p orbitals, which aren't counted, often outweigh it.", "The gradient at Pt is what is left of large parts that cancel.", "At Ba and Sr, a coarser mesh of k-points may change the gradient by up to a quarter, or by 0.04 × 10²¹ V/m² where it is small.", "Where the asymmetry is near 1, Vzz's sign and axis say little.", "The remaining notes are on the crystal's structure and ground state.", "The magnetic order is undecided, since no order with opposed spins was tried. DFT often gives a metal weak moments that the real one lacks, so this one's may not be real."]}, "run_times": {"this_property": ["r²SCAN single point with electric field gradients (14 atoms, 500 k-points, spin-polarised): 2.5 min on 16 vCPUs (Intel Xeon).", "r²SCAN single point with electric field gradients on a coarser k-mesh as a check (14 atoms, 6×6×6 k-mesh, spin-polarised): 99 s on 16 vCPUs (Intel Xeon).", "r²SCAN single point (14 atoms, 6×6×6 k-mesh, spin-polarised): 56 s on 16 vCPUs (AMD EPYC).", "Together these used 81 vCPU-minutes."]}}